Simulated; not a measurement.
{"property": "how strain changes a point defect's energies", "host": "orthorhombic NiSi", "formula": "NiSi", "defect": "Rh on a site of Ni", "symbol": "Rh_Ni", "method": "Plane-wave PAW DFT, in a supercell of 96 sites with 4×4×4 k-points, Methfessel–Paxton smearing of 0.2 eV and the defect's own symmetry, at 0 K and without vibrations, dispersion or spin–orbit coupling. It started on that site and was rattled and relaxed, and no other site was searched. PBEsol relaxed the atoms to 0.005 eV/Å without strain, and to 0.01 at each strain of the series. r²SCAN and RPBE each moved the atoms again, without strain. Each method has its own lattice and elastic constants, and its cutoff's middle is 390 eV in PBEsol, 570 eV in r²SCAN and 390 eV in RPBE. Each relaxed cell was searched for lower electronic states of that symmetry. A strained one starts from the unstrained structure and magnetic order, so another form may come lower under strain. Dipoles come from the stress less the perfect supercell's, averaged over the defect's own symmetry.", "known_error": "On about 4×4×4 k-points the main method (PBEsol, or RPBE in Fe, Co and Ni) missed 63 measured volumes of solutes and vacancies in elemental metals by just over 25% of their mean size on average, with every clear sign right, which narrowly fails a mark that was set beforehand. It was worst in iron and for both vacancies that were checked, whose contractions came out about twice the measured ones. No compound was checked. The series' departures from straight lines depend on the k-mesh, and are unsure.", "definitions": "Strain and stress are positive in tension. The conventional cell's a lies along x and its b in the plane of x and y, and tensors are listed as xx, yy, zz, yz, xz and xy. The elastic dipole is minus the formation energy's slope in the strain, with the atoms' chemical potentials fixed. The relaxation volume is that energy's slope in the pressure, where 1 Å³ is 6.24 meV/GPa. It's the crystal's change of volume at a fixed number of sites. An atom's listed neighbours are only its nearest, and may leave out bonds that are over about a tenth longer. Under biaxial strain the crystal is a film on the named plane with a free face, and under uniaxial stress a bar along the named direction with free sides, both by linear elasticity.", "notes": ["In this host the slopes under biaxial strain or uniaxial stress depend on the k-mesh, and are rough. In four repeats on a finer k-mesh in this host, a slope under biaxial strain or uniaxial stress moved by 12 to 43% of its record's largest."], "host_crystal": {"space_group": "Pnma", "a_b_c_Å": {"PBEsol": [5.099, 3.359, 5.511], "r²SCAN": [5.111, 3.345, 5.568], "RPBE": [5.213, 3.378, 5.667]}, "volume_per_atom_Å3": {"PBEsol": 11.8, "r²SCAN": 11.9, "RPBE": 12.48}, "bulk_modulus_GPa": {"PBEsol": 182, "r²SCAN": 179, "RPBE": 156}, "elastic_constants_in_PBEsol_GPa": {"C11": 294, "C12": 178, "C13": 100, "C22": 244, "C23": 165, "C33": 246, "C44": 119, "C55": 142, "C66": 141}}, "structure_in_PBEsol": {"point_group_within_0.04_Å": "m", "in_words": "One Rh has 6 Si at 2.32 to 2.42 Å, and lies on a site of Ni, which in the perfect crystal has 6 neighbours at a mean 2.33 Å.", "nearest_atoms_Å": ["Rh 0.00 0.00 0.00", "Si -1.71 0.00 -1.56", "Si -0.96 -1.72 1.28", "Si -0.96 1.72 1.28", "Si 0.89 0.00 2.25", "Si 1.63 1.70 -0.58", "Si 1.63 -1.70 -0.58"]}, "Bader_charges_and_volumes_in_PBEsol": "Rh -1.18 e and 16.8 Å³; the perfect host's Ni -0.57 e and 12.2 Å³; the perfect host's Si +0.57 e and 11.4 Å³", "elastic_dipole_eV": {"PBEsol": [5.2, 4.2, 6.3, 0.0, -0.2, 0.0], "r²SCAN": [5.3, 4.2, 6.5, 0.0, -0.2, 0.0], "RPBE": [4.4, 3.2, 5.5, 0.0, -0.1, 0.0]}, "relaxation_volume_Å3": {"PBEsol": 4.9, "r²SCAN": 5.0, "RPBE": 4.7}, "slopes_of_the_formation_energy": {"meV_per_%_of_biaxial_strain": {"(0 0 1)": {"PBEsol": -27, "r²SCAN": -32, "RPBE": -20}}, "meV_per_%_of_strain_under_uniaxial_stress": {"[1 0 0]": {"PBEsol": -27, "r²SCAN": -27, "RPBE": -24}}}, "agreement_of_the_methods": "Each of the defect's volumes and slopes has 3 methods. Of the 3 that aren't close to zero, they agree on every sign, and their range is a median 9% of the largest size.", "series_in_PBEsol": {"hydrostatic_pressure": {"volume_change_%": [-1.5, 0.0, 1.5], "pressure_GPa": [2.82, 0.0, -2.63], "defect": {"change_in_formation_energy_meV": [87, 0, -81], "mean_distance_from_Rh_to_its_6_nearest_Si_Å": [2.372, 2.381, 2.39]}}, "biaxial_strain_on_(0 0 1)": {"strain_%": [-2.0, -1.0, 0.0, 1.0, 2.0], "stress_GPa": [-6.68, -3.2, 0.0, 2.91, 5.59], "volume_change_per_unit_strain": 0.92, "defect": {"change_in_formation_energy_meV": [57, 27, 0, -28, -56], "mean_distance_from_Rh_to_its_6_nearest_Si_Å": [2.367, 2.374, 2.381, 2.388, 2.396]}}, "uniaxial_stress_along_[1 0 0]": {"strain_%": [-1.0, 0.0, 1.0], "stress_GPa": [-1.74, 0.0, 1.46], "volume_change_per_unit_strain": 0.32, "defect": {"change_in_formation_energy_meV": [28, 0, -26], "mean_distance_from_Rh_to_its_6_nearest_Si_Å": [2.379, 2.381, 2.383]}}}, "run_times": ["PBEsol relaxation, in the DFT code (96 atoms): 16 s on 32 vCPUs (AMD EPYC).", "PBEsol relaxation and search for lower states of the perfect supercell, in the DFT code (96 atoms): 40 s on 32 vCPUs (AMD EPYC).", "PBEsol relaxation and search for lower states, in the DFT code (96 atoms): 836 s on 32 vCPUs (Intel Xeon).", "PBEsol relaxations and searches for lower states under strain of the perfect supercell, in the DFT code, 3 runs (96 atoms): 86 to 167 s each on 32 vCPUs (AMD EPYC).", "PBEsol relaxations and searches for lower states under strain, in the DFT code, 3 runs (96 atoms): 274 to 963 s each on 32 vCPUs (AMD EPYC, Intel Xeon).", "r²SCAN relaxation and search for lower states of the perfect supercell, in the DFT code (96 atoms): 93 s on 32 vCPUs (AMD EPYC).", "r²SCAN relaxation and search for lower states, in the DFT code (96 atoms): 921 s on 32 vCPUs (Intel Xeon).", "RPBE relaxation and search for lower states of the perfect supercell, in the DFT code (96 atoms): 44 s on 32 vCPUs (AMD EPYC).", "RPBE relaxation and search for lower states, in the DFT code (96 atoms): 348 s on 32 vCPUs (Intel Xeon)."]}